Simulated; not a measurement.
{"formula": "Fe4P6ON12", "space_group": "I-43m", "property": "electric field gradients and quadrupole couplings", "method": {"name": "r²SCAN", "program": "dft", "known_error": "In our tests on 74 crystals, none a known magnet or with a U, 83 quadrupole couplings lay typically 10% from the measured ones, but small ones can be far off, and in four salts with nearly degenerate d orbitals Fe's Mössbauer splittings were mostly 1.6 to 3 times too large."}, "notes": ["The gradients are for atoms at rest. Vzz is the tensor's principal value of largest size. A coupling is the size of eQVzz/h, for the isotope's tabulated quadrupole moment Q (Stone, IAEA, INDC(NDS)-0833, 2021).", "The remaining notes are on the crystal's structure and ground state.", "r²SCAN can choose the wrong magnetic order, or give one to a crystal that really has none."], "caution": "Some of these results are doubtful; see the notes after them.", "values": {"sites": {"Fe": {"Vzz_1e21_V_per_m2": 15.9, "asymmetry": 0.1}, "P": {"Vzz_1e21_V_per_m2": -1.01, "asymmetry": 0.17}, "O": {"Vzz_1e21_V_per_m2": 0.106, "asymmetry": 0.37, "isotope": "17O", "quadrupole_coupling_size_MHz": 0.066, "highest_NQR_line_MHz": 0.019}, "N": {"Vzz_1e21_V_per_m2": -5.26, "asymmetry": 0.91, "isotope": "14N", "quadrupole_coupling_size_MHz": 2.6, "highest_NQR_line_MHz": 2.54}}}, "structure": {"cell": {"a": 8.055}, "sites": [["Fe", "8c", 0.1458, 0.1458, 0.1458], ["P", "12d", 0.25, 0.5, 0], ["O", "2a", 0, 0, 0], ["N", "24g", 0.1381, 0.1381, 0.4028]], "relaxed_in": "r²SCAN", "starting_structure": "a guess, made by putting other elements into another crystal's structure, and relaxing or resizing it with learned potentials"}, "ground_state": {"method": "r²SCAN", "program": "dft", "energy_above_hull_meV_per_atom": 0, "magnetic_order": "ferrimagnetic"}, "notes_on_the_results": {"notes": ["By Löwdin's projections, N's p orbital along the axis of Vzz holds 1.70 electrons, and the two across it 1.43 each on average. These counts move charge from anions to cations, so they compare only between sites with like neighbours, and to about 0.03 electron. In our tests such counts followed large changes of a gradient, but not always those of about 10%.", "The gradients are those of the magnetic state, whose order, uneven filling of the orbitals or slight distortion can give a site a gradient or an asymmetry that the structure's symmetry forbids. Where it makes a site's atoms differ, the largest is given. Vzz runs from −5.26 to −5.07 at N, from +14.1 to +15.9 at Fe and from −1.01 to −0.82 at P. An NQR line leaves out the hyperfine field of that order, which would split it.", "Where the asymmetry is near 1, Vzz's sign and axis say little.", "The remaining notes are on the crystal's structure and ground state.", "Its opposed Fe moments are equal, as in an antiferromagnet, and it counts as ferrimagnetic only because the cell that was calculated lacks the symmetry that relates their sites in the structure that is given.", "A distortion to a lower symmetry strains the crystal by up to 0.2% and shifts atoms by up to 0.05 Å, which is averaged out in the structure that is given.", "Without a U, the gap in r²SCAN of a compound with moments on an open d shell can be several times too narrow."]}, "run_times": {"this_property": ["r²SCAN single point with electric field gradients (23 atoms, 168 k-points, spin-polarised): 2.8 min on 16 vCPUs (AMD EPYC).", "r²SCAN single point (23 atoms, 168 k-points, spin-polarised): 2.3 min on 16 vCPUs (AMD EPYC).", "Together these used 82 vCPU-minutes."]}}